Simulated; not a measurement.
{"formula": "Y5As4P", "space_group": "I4/m", "property": "relaxed structure and formation energy", "method": {"name": "r²SCAN", "program": "dft", "known_error": "On compounds other than oxides and halides in our tests, it missed measured formation enthalpies by 0.06 eV per atom and volumes by 1.6% on average. Its competing phases and elements may have used one too. Put on one zero, their energies agreed within 0.13 meV per atom in nine of ten, but about one magnetic run in fifty ended in another state."}, "notes": ["A learned potential took the relaxation's first steps, and DFT finished it. No distortion of lower symmetry was looked for, except any that an order of spins or orbitals brings, so the crystal may be unstable against one.", "The hull is built from a list of measured and predicted phases of these elements, in the same method. Most of those were relaxed by a learned potential and then loosely by DFT, which in a few left the potential's cell as it was.", "In our tests the cohesive energies of 22 transition metals missed by 0.4 eV per atom on average, and a compound carries its elements' errors in proportion.", "The states at the Fermi level are averaged over about 0.1 eV.", "A label such as Y1 counts that element's sites, in the structure's order.", "The formation energy is relative to hcp Y (ferromagnetic in r²SCAN, unlike the real metal; the moments lower that metal by about 40 meV per Y atom), black As (not its usual form) and black P (measured enthalpies usually start from red P or else from white P, which lies higher).", "Our list of phases has no other structure of this formula, so none was compared."], "structure": {"cell": {"a": 9.164, "c": 5.798}, "sites": [["Y", "2a", 0, 0, 0], ["Y", "8h", 0.2037, 0.4013, 0], ["As", "8h", 0.0991, 0.7, 0], ["P", "2b", 0, 0, 0.5]], "relaxed_in": "r²SCAN", "before_relaxation": {"source": "a calculated one from the Alexandria database", "space_group": "I4/m", "cell": {"a": 9.177, "c": 5.805}, "sites": [["Y", "2a", 0, 0, 0], ["Y", "8h", 0.2044, 0.4014, 0], ["As", "8h", 0.0988, 0.6998, 0], ["P", "2b", 0, 0, 0.5]]}}, "values": {"formation_energy_eV_per_atom": -1.824, "energy_above_hull_meV_per_atom": 3, "cohesive_energy_eV_per_atom": 5.37, "band_gap_eV": 0.0, "states_at_fermi_level_per_eV_per_atom": 0.08, "unenhanced_sommerfeld_coefficient_mJ_per_K2_per_mol_of_atoms": 0.18, "density_g_per_cm3": 5.29, "volume_Å3_per_atom": 24.35, "magnetic_order": "none", "dimensions_of_bonding": 3, "is_polar": false, "nearest_neighbours_Å": {"Y–P": 2.86, "Y–As": 2.9}, "neighbours": {"Y1": "4 As at 2.90 Å and 2 P at 2.90 Å [YAs₄P₂ octahedron]", "Y2": "1 P at 2.86 Å and 5 As (3 at 2.90, 1 at 2.91 and 1 at 2.93 Å) [YPAs₅ octahedron]", "As": "6 Y (4 at 2.90, 1 at 2.91 and 1 at 2.93 Å)", "P": "6 Y (4 at 2.86 and 2 at 2.90 Å)"}, "lowest_mixture_of_other_formulas": [{"formula": "YAs", "space_group": "Fm-3m", "share_of_atoms": 0.8, "formation_energy_eV_per_atom": -1.816, "structure_is_from": "the Materials Project"}, {"formula": "YP", "space_group": "Fm-3m", "share_of_atoms": 0.2, "formation_energy_eV_per_atom": -1.872, "structure_is_from": "the Materials Project"}], "energy_above_that_mixture_meV_per_atom": 3}, "notes_on_the_results": {"notes": ["Through its 4 As and 2 P, Y1 shares edges with 12 Y, and corners with 6 Y (Y–As/P–Y 179 to 180°). Through its 5 As and 1 P, Y2 shares edges with 12 Y, and corners with 6 Y (Y–P/As–Y 179 to 180°).", "No lower state came from starting with parallel spins.", "It has no gap, as the valence and conduction bands overlap, by at least 0.55 eV."]}, "run_times": {"relaxation_and_ground_state": ["The learned potential PET-MAD, first guess at the structure, which DFT may not use (10 atoms): 11 s on 4 vCPUs (AMD EPYC).", "r²SCAN single point, 5 runs (10 atoms): from 10 s (160 k-points, light settings) to 18 s (360 k-points) on 4 vCPUs (AMD EPYC), summing to 71 s.", "r²SCAN relaxation (10 atoms, 160 k-points, 4 steps): 7 s on 16 vCPUs (AMD EPYC).", "r²SCAN single point with band energies, 2 runs (10 atoms, 180 k-points): 9 s (bands at 125 k-points) and 22 s (bands at 415 k-points) on 16 vCPUs (AMD EPYC).", "r²SCAN single point with band energies, 2 runs (10 atoms, 180 k-points): 11 s (bands at 10 k-points) and 12 s (bands at 21 k-points) on 4 vCPUs (AMD EPYC).", "Together these used 17 vCPU-minutes."]}}